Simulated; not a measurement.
{"formula": "PbTe", "space_group": "Fm-3m", "property": "relaxed structure and ground state", "method": {"name": "PBE", "program": "dft", "in_general": "The crystal is relaxed with density functional theory in a plane-wave PAW code, using PBE, a GGA functional, with spin. DFT starts from a learned potential's guess (PET-MAD or PET-OMat) where that lies near the starting structure, and from the starting structure too where the guess goes far. A few collinear magnetic orders are tried wherever a moment survives, and the relaxation keeps the starting symmetry unless such an order lowers it. All this is at 0 K, for perfectly ordered crystals, without zero-point energy, spin–orbit coupling, a Hubbard U or long-range dispersion forces.", "caveats": ["Spin–orbit coupling, which is left out, may narrow or close this gap. In our tests on 186 insulators with lead, pooled over methods from PBE and r²SCAN to hybrids and G₀W₀, it took 0.3 eV off the gap in the median, and up to 1.4."]}, "structure": {"cell": {"a": 6.569}, "sites": [["Pb", "4a", 0, 0, 0], ["Te", "4b", 0.5, 0.5, 0.5]], "relaxed_in": "PBE", "starting_structure": "a measured one from the Crystallography Open Database", "before_relaxation": {"space_group": "Fm-3m", "cell": {"a": 6.454}, "sites": [["Pb", "4a", 0, 0, 0], ["Te", "4b", 0.5, 0.5, 0.5]]}}, "values": {"volume_Å3_per_atom": 35.44, "density_g_per_cm3": 7.84, "formation_energy_eV_per_atom": -0.406, "band_gap_eV": 0.83, "least_direct_gap_eV": 0.83, "magnetic_order": "none"}, "measured": ["Measured at 298 K: a = 6.454 Å (Noda et al., Acta Crystallographica C, 1987; COD 9011358). The relaxed volume is 5.4% larger."], "notes_on_the_results": {"notes": ["Relaxed PbTe: space group Fm-3m, 2 atoms in the primitive cell, 35.44 Å³ per atom, 7.84 g/cm³", "Neighbours: Pb has 6 Te at 3.28 Å [PbTe₆ octahedron]. Te has 6 Pb at 3.28 Å.", "Formation energy: −0.406 eV per atom, from fcc Pb (space group Fm-3m) and trigonal Te (space group P3_121).", "Magnetism: no moments survive from a start with parallel spins.", "Band gap (PBE): 0.83 eV, direct, at L. Spin–orbit coupling, which is left out, may narrow or close this gap. In our tests on 186 insulators with lead, pooled over methods from PBE and r²SCAN to hybrids and G₀W₀, it took 0.3 eV off the gap in the median, and up to 1.4."]}, "run_times": {"this_calculation": ["PBE single point (2 atoms, 5×5×5 k-mesh, spin-polarised): 2 s on 4 vCPUs (Intel Xeon).", "PBE relaxation, 2 runs (2 atoms): 2 s (5×5×5 k-mesh, 4 steps) and 2 s (8×8×8 k-mesh, 2 steps) on 4 vCPUs (Intel Xeon).", "PBE single point with band energies, 2 runs (2 atoms, 7×7×7 k-mesh): 1 s (bands at 72 k-points) and 1 s (bands at 3 k-points) on 4 vCPUs (Intel Xeon).", "Together these used 32 vCPU-seconds."]}}